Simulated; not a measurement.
{"formula": "CrCo7", "space_group": "P-6m2", "property": "relaxed structure and formation energy", "method": {"name": "r²SCAN", "program": "dft", "known_error": "On magnetic metals in our tests, it missed measured formation enthalpies by 0.08 eV per atom and volumes by 2% on average. Its competing phases and elements may have used any of our builds. Put on one zero, their energies agreed within 0.13 meV per atom in nine of ten, but about one magnetic run in fifty ended in another state."}, "notes": ["A learned potential took the relaxation's first steps, and DFT finished it. No distortion of lower symmetry was looked for, except any that an order of spins or orbitals brings, so the crystal may be unstable against one.", "The hull is built from a list of measured and predicted phases of these elements, in the same method. Most of those were relaxed by a learned potential and then loosely by DFT, which in a few left the potential's cell as it was.", "In our tests the cohesive energies of 22 transition metals missed by 0.4 eV per atom on average, and a compound carries its elements' errors in proportion.", "The states at the Fermi level are averaged over about 0.1 eV.", "A label such as Co1 counts that element's sites, in the structure's order.", "Our list of phases has no other structure of this formula, so none was compared.", "r²SCAN puts the magnetic metals Cr, Fe and Co too low in energy beside many of their compounds, so one that has been made can seem unstable, most of all where that element is among its competing phases. In our tests, the formation energies of CoSb, Co₂P, Zr₂Co, HfCo₂, FeGe, FeSi and Cr₃Si lay about 0.1 to 0.2 eV per atom above measured ones, but those of Pt's alloys with Cr or Fe (CrPt₃, FePt, FePt₃ and Fe₃Pt) lay about as far below.", "r²SCAN can give a metal moments that are too large, or that the real one lacks, and can choose the wrong order."], "structure": {"cell": {"a": 5.002, "c": 4.01}, "sites": [["Cr", "1a", 0, 0, 0], ["Co", "1d", "1/3", "2/3", 0.5], ["Co", "3j", 0.5003, 0.4997, 0], ["Co", "3k", 0.8298, 0.1702, 0.5]], "relaxed_in": "r²SCAN", "before_relaxation": {"source": "a calculated one from the Alexandria database", "space_group": "P-6m2", "cell": {"a": 5.01, "c": 3.994}, "sites": [["Cr", "1a", 0, 0, 0], ["Co", "1d", "1/3", "2/3", 0.5], ["Co", "3j", 0.4997, 0.5003, 0], ["Co", "3k", 0.8317, 0.1683, 0.5]]}}, "values": {"formation_energy_eV_per_atom": 0.108, "energy_above_hull_meV_per_atom": 108, "cohesive_energy_eV_per_atom": 4.46, "band_gap_eV": 0.0, "states_at_fermi_level_per_eV_per_atom": 0.8, "unenhanced_sommerfeld_coefficient_mJ_per_K2_per_mol_of_atoms": 1.89, "density_g_per_cm3": 8.88, "volume_Å3_per_atom": 10.86, "magnetic_order": "ferrimagnetic", "kind_of_order_is_decided_in_this_method": true, "net_moment_μB_per_formula_unit": 8.11, "dimensions_of_bonding": 3, "is_polar": false, "nearest_neighbours_Å": {"Co–Co": 2.45, "Cr–Co": 2.49}, "neighbours": {"Cr": "12 Co (6 at 2.49 and 6 at 2.50 Å) [anticuboctahedron]", "Co1": "12 Co (6 at 2.47 and 6 at 2.50 Å) [anticuboctahedron]", "Co2": "10 Co at 2.46 to 2.51 Å and 2 Cr at 2.50 Å [anticuboctahedron]", "Co3": "10 Co at 2.45 to 2.55 Å and 2 Cr at 2.49 Å [anticuboctahedron]"}, "lowest_mixture_of_other_formulas": [{"formula": "Co", "share_of_atoms": 0.875}, {"formula": "Cr", "share_of_atoms": 0.125}], "energy_above_that_mixture_meV_per_atom": 108}, "notes_on_the_results": {"notes": ["The formation energy is relative to antiferromagnetic bcc Cr and ferromagnetic fcc Co (lower in r²SCAN than its usual form).", "The relaxed crystal is itself among the listed phases, one from Alexandria."]}, "run_times": {"relaxation_and_ground_state": ["The learned potential PET-OMat, first guess at the structure, which DFT may not use (8 atoms): 10 s on 4 vCPUs (Intel Xeon).", "r²SCAN single point (8 atoms, 150 k-points, spin-polarised): 2.5 min on 4 vCPUs (Intel Xeon 6975P-C).", "r²SCAN relaxation, 2 runs (8 atoms, spin-polarised): 44 s (576 k-points, 8 steps) and 2.7 min (640 k-points, 6 steps) on 4 vCPUs.", "r²SCAN relaxation (16 atoms, 320 k-points, spin-polarised, 7 steps): 5 s on one H100 GPU.", "r²SCAN single point, 47 runs: from 8 s (8 atoms, 640 k-points, light settings) to 3.7 min (8 atoms, 640 k-points, spin-polarised, light settings) on 4 vCPUs, summing to 47 min.", "r²SCAN single point with band energies (8 atoms, 1,200 k-points, bands at 209 k-points, spin-polarised): 43 s on 4 vCPUs (AMD EPYC 9R45).", "Together these used 3.6 vCPU-hours and 5 s of an H100."]}}